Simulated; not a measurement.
{"formula": "K9Fe2S7", "space_group": "P2_13", "property": "a calculation that gave no result", "of": {"calculation": "a slab", "settings": {"faces": 3, "most_electrons": 3000, "hybrid_electrons": 1650, "states": true, "thickness": 12, "hybrid": true}, "face": "(1 1 1)", "cut": "2 of 2"}, "method": {"name": "a slab, for the crystal as relaxed in r²SCAN+rVV10", "program": "dft"}, "notes": ["The remaining notes are on the crystal's structure and ground state.", "Without a U, the gap in r²SCAN+rVV10 of a compound with moments on an open d shell can be several times too narrow.", "r²SCAN+rVV10 can choose the wrong magnetic order, or give one to a crystal that really has none."], "structure": {"cell": {"a": 12.547}, "sites": [["K", "4a", 0.0099, 0.0099, 0.0099], ["K", "4a", 0.1917, 0.1917, 0.1917], ["K", "4a", 0.8331, 0.8331, 0.8331], ["K", "12b", 0.0437, 0.7925, 0.5724], ["K", "12b", 0.0508, 0.7491, 0.0825], ["Fe", "4a", 0.3502, 0.3502, 0.3502], ["Fe", "4a", 0.6785, 0.6785, 0.6785], ["S", "4a", 0.4581, 0.4581, 0.4581], ["S", "12b", 0.0599, 0.6893, 0.3253], ["S", "12b", 0.0827, 0.819, 0.8366]], "relaxed_in": "r²SCAN+rVV10", "starting_structure": "a calculated one from the Materials Project"}, "ground_state": {"method": "r²SCAN+rVV10", "program": "dft", "energy_above_hull_meV_per_atom": 0, "magnetic_order": "antiferromagnetic"}, "notes_on_the_results": {"notes": ["The slab of (1 1 1) gave no values. A run needed more time or memory than it was given."]}, "run_times": {"this_calculation": ["The learned potential PET-OMat, first guess at the structure, which DFT may not use (72 atoms): 9 s on 4 vCPUs (AMD EPYC).", "The learned potential PET-OMat, screening and relaxations of candidate slabs, 6 runs: from 8 s (at most 96 atoms) to 10 min (at most 200 atoms, 5 faces) on 16 vCPUs, summing to 20 min.", "r²SCAN+rVV10 relaxation in a fixed cell, 4 runs (spin-polarised, cell with vacuum): from 3.3 min (72 atoms, 4 k-points, 6 steps) to 8.6 min (144 atoms, 2 k-points, 6 steps) on 16 vCPUs, summing to 23 min.", "r²SCAN+rVV10 relaxation in a fixed cell (216 atoms, 4 k-points, spin-polarised, cell with vacuum, 7 steps): 16 min on 32 vCPUs (Intel Xeon).", "r²SCAN+rVV10 single point, 8 runs (spin-polarised): from 41 s (72 atoms, 2×2×2 k-mesh) to 6.3 min (144 atoms, 6 k-points, cell with vacuum) on 16 vCPUs, summing to 23 min.", "r²SCAN+rVV10 single point, 3 runs (216 atoms, spin-polarised, cell with vacuum): from 8.2 min to 29 min (both of those: 4 k-points) on 32 vCPUs, summing to 46 min.", "r²SCAN+rVV10 single point with band energies, 2 runs (4 k-points, spin-polarised): 28 s (72 atoms, bands at 1 k-point) and 15 min (144 atoms, bands at 14 k-points, cell with vacuum) on 16 vCPUs.", "r²SCAN+rVV10 single point with band energies (216 atoms, 6 k-points, bands at 12 k-points, spin-polarised, cell with vacuum): 25 min on 32 vCPUs (Intel Xeon).", "HSE06 single point with band energies (72 atoms, 4 k-points, bands at 1 k-point, spin-polarised): 2.4 min on 32 vCPUs (Intel Xeon).", "HSE06 single point (72 atoms, 1 k-point, spin-polarised, cell with vacuum): 2.9 min on 16 vCPUs (Intel Xeon).", "r²SCAN+rVV10 single point, out of memory, 2 runs (216 atoms, 16 k-points, spin-polarised, cell with vacuum): 19 to 22 s each on 16 vCPUs.", "Together these used 70 vCPU-hours."]}}